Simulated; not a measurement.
{"formula": "Mg3VO4", "space_group": "Cmmm", "property": "surface energy and band edges", "of": {"face": "(2 0 1)", "termination": "Mg3VO4, with Mg3VO4 at 2.12 Å beneath it as cut"}, "method": {"name": "r²SCAN+U (U = 1 eV on V) on a slab", "program": "dft", "known_error": "Magnets with a gap are untested, and on ten faces of other crystals ionisation energies were on average 0.8 eV too low in r²SCAN and 0.4 eV off in HSE06, and up to 1.7 and 1.1 too low. No slab in those tests had a U."}, "notes": ["The slab was started in the crystal's magnetic order, and no other was tried at the face.", "The band edges are the crystal's own, and leave out the face's states in the gap.", "The moments are sizes, for each element's outermost atoms, however deep those lie. Each is within a sphere whose radius is about 0.4 of its atom's shortest bond, so a change in that bond at the face changes the value by that alone.", "The cut breaks 16.7 Mg–O (2.08 to 2.12 Å) and 5.6 V–O (2.15 Å) bonds per nm², for the two new faces together.", "With a U, the d or f electrons at a face may have several states, and no other was sought.", "The slab is bare and stoichiometric. A learned potential (PET-OMat) chose its cut and starting positions, from which r²SCAN+U relaxed it, with its middle held. A reconstruction may have been missed.", "The remaining notes are on the crystal's structure and ground state.", "In our tests on oxides, the gap in r²SCAN with a U missed measured ones by 0.5 eV on average, and was about as often too wide as too narrow.", "r²SCAN+U can choose the wrong magnetic order, or give one to a crystal that really has none."], "caution": "Some of these results are doubtful; see the notes after them.", "structure": {"cell": {"a": 6.017, "b": 8.494, "c": 2.976}, "sites": [["Mg", "2a", 0, 0, 0], ["Mg", "4f", 0.25, 0.25, 0.5], ["V", "2b", 0.5, 0, 0], ["O", "4h", 0.2414, 0, 0.5], ["O", "4i", 0, 0.2467, 0]], "relaxed_in": "r²SCAN+U (U = 1 eV on V)", "starting_structure": "a calculated one from the Open Quantum Materials Database", "slab": {"atoms": 128, "thickness_A": 16.9, "surface_cell": {"a": 6.0, "b": 11.99, "gamma": 89.8}}}, "values": {"surface_energy_J_per_m2": 1.18, "ionisation_energy_eV": 2.4, "electron_affinity_eV": -0.13, "gap_at_face_eV": 1.22, "empty_surface_states_below_conduction_bottom_eV": 1.31, "tensile_surface_stress_averaged_over_directions_N_per_m": 3.1, "outer_atoms_move_out_from_slab_middle_A": {"O": 0.01, "Mg": -0.04, "V": -0.01}, "moment_within_spheres_of_topmost_atoms_μB": {"V": 2.22}, "their_moment_within_spheres_in_the_crystal_μB": {"V": 2.2}}, "ground_state": {"method": "r²SCAN+U", "program": "dft", "energy_above_hull_meV_per_atom": 6, "magnetic_order": "antiferromagnetic"}, "notes_on_the_results": {"notes": ["The lowest of the face's empty states lies only 1.18 eV under the vacuum level, and so may reach well outside the face.", "A calculation of the band edges in HSE06 failed.", "The remaining notes are on the crystal's structure and ground state.", "The lowest calculated mixture of competing phases rests on the fitted energy of V, with which that metal's compounds are usually off by 0.1 eV for each of its atoms, and seldom by over 0.3. Alloys and other metal-rich compounds of V are left out in r²SCAN+U, and one of them might lower the mixture."]}, "run_times": {"this_property": ["The learned potential PET-OMat, first guess at the structure, which DFT may not use (16 atoms): 9 s on 4 vCPUs (AMD EPYC).", "The learned potential PET-OMat, screening and relaxations of candidate slabs, 4 runs: from 16 s (at most 96 atoms) to 3.9 min (at most 96 atoms, 12 faces) on 16 vCPUs (AMD EPYC), summing to 6.6 min.", "r²SCAN+U single point, 11 runs (spin-polarised): from 19 s (48 atoms, 9 k-points, cell with vacuum) to 4.7 min (176 atoms, 10 k-points, cell with vacuum) on 16 vCPUs (AMD EPYC), summing to 13 min.", "r²SCAN+U single point, 2 runs (16 atoms, 96 k-points, spin-polarised): 21 to 22 s each on 4 vCPUs (AMD EPYC).", "r²SCAN+U relaxation in a fixed cell, 6 runs (spin-polarised, cell with vacuum): from 32 s (80 atoms, 9 k-points, 4 steps) to 5.0 min (176 atoms, 8 k-points, 6 steps) on 16 vCPUs (AMD EPYC), summing to 9.0 min.", "r²SCAN+U single point with band energies, 3 runs (spin-polarised, cell with vacuum): from 3.3 min (128 atoms, 8 k-points, bands at 22 k-points) to 20 min (176 atoms, 10 k-points, bands at 22 k-points) on 16 vCPUs (AMD EPYC), summing to 27 min.", "r²SCAN+U single point with band energies (16 atoms, 48 k-points, bands at 1 k-point, spin-polarised): 12 s on 4 vCPUs (AMD EPYC).", "HSE06 single point with band energies (16 atoms, 48 k-points, bands at 3 k-points, spin-polarised): 38 s on 16 vCPUs (AMD EPYC).", "HSE06 single point (48 atoms, 9 k-points, spin-polarised, cell with vacuum): 33 min on 16 vCPUs (AMD EPYC).", "HSE06 single point (112 atoms, 3 k-points, spin-polarised, cell with vacuum): 1.8 h on 32 vCPUs (AMD EPYC).", "HSE06 single point, unfinished (80 atoms, 6 k-points, spin-polarised, cell with vacuum): 5.5 h on 16 vCPUs (AMD EPYC).", "Together these used 171 vCPU-hours.", "These runs were for 3 cuts of its faces together."]}}